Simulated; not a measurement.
{"material": "amorphous Si₀.₅Ta₀.₅O₁.₉₃N₀.₂₁ on GaN", "family": "amorphous insulators on GaN and silicon carbide", "design": {"channel": "GaN", "host": "Si", "guest": "Ta", "share": 0.5, "nitrogen": 0.1}, "what": "one periodic stack of amorphous Si₀.₅Ta₀.₅O₁.₉₃N₀.₂₁ and GaN(0001), with two interfaces", "formula": "Ga120Ta18H18N128O78Si18", "method": "Quenched from the melt with the learned potential PET-MAD, and partly relaxed in r²SCAN with the channel's inner planes held. The barriers use this stack's line-up, HSE06 edges for the channel, and dielectric-dependent PBE0 edges for the vibrating glass. The channel is two mirrored halves, whose backs are capped with hydrogen and face each other across a gap.", "check_against_measurements": {"summary": "Barriers for holes were compared with 18 photoemission values from three groups, mostly of simple oxides on GaN. A change of insulator within one group's values was 0.63 eV off, against 1.03 eV for predicting no change, but among the metal oxides alone it was hardly better than predicting no change. Barriers for electrons failed the same check (1.6 eV off, no better than no change), and oxynitrides, the interface's own dipole and the other properties are unchecked.", "properties": {"barrier for holes": {"bar": "missed, with an error in a change of 0.63 eV, where 0.5 was allowed and predicting no change gives 1.03", "least_change_taken_as_resolved": "0.65 eV"}}, "failed": {"barrier for electrons": "an error in a change of 1.63 eV, against a bar of 0.50 and 1.60 for predicting no change"}}, "known_limit": "Against 12 measured cases on GaN and SiC, ten of this method's conduction edges were within about 0.8 eV, as often high as low. MgO's was about 3 eV too low, and that of an oxide of Al and Ti 1.5 eV too high. So a change in the barrier for electrons between insulators was no better than predicting none.", "caveats": ["By our own rule, a cell is partly crystallised if its cations' strongest Bragg peak is over half a perfect crystal's. Glassy ones have 0.15 to 0.4 of it, and some lie between.", "The hybrid's gaps of these glasses can miss those of real films by about 2 eV either way. Silica's is 9.9 eV against a measured 8.9 (Afanas'ev and Stesmans, 2000), and MgO's barriers on GaN are 2.3 eV for holes and 0.1 for electrons, against a measured 1.2 and 2.8 (Supardan and colleagues, 2019)."], "against_photoemission": "This very pair wasn't compared. In the check's SiO₂ on GaN, the barrier for holes is within 0.1 eV of the median of 2 series of measurements (whose values span 1.2 eV). In the check's Ta₂O₅ on GaN, the insulator's conduction edge over the channel's valence edge is 0.78 eV above one group's measured value, and the barrier for holes is 0.44 eV above one group's measured value. Nitrogen moves the valence edge, and this design may miss by another amount.", "quench_ps": 13.8, "partly_crystallised": false, "strongest_bragg_peak_of_the_cations": 0.241, "barriers_ev": {"electrons": 1.443, "holes": 1.552}, "r2scan_gap_at_one_k_point_ev": 1.777, "largest_force_left_ev_angstrom": 0.101, "structure_from_learned_potential": {"lattice_angstrom": [[9.567, 5.524, 0.0], [-9.567, 5.524, 0.0], [0.0, 0.0, 47.327]], "sites_fractional": [["Ga", 0.0043, 0.5014, 0.5898], ["Ga", 0.1647, 0.8309, 0.5931], ["Ga", 0.0015, 0.9999, 0.5935], ["Ga", 0.1701, 0.3338, 0.5918], ["Ga", 0.3383, 0.6723, 0.5916], ["Ga", 0.3354, 0.1703, 0.5919], ["Ga", 0.5088, 0.5128, 0.5958], ["Ga", 0.6688, 0.8399, 0.5898], ["Ga", 0.5004, 0.0029, 0.5939], ["Ga", 0.6656, 0.3329, 0.5944], ["Ga", 0.8363, 0.6685, 0.5896], ["Ga", 0.8367, 0.1718, 0.5923], ["N", 0.1691, 0.6694, 0.5781], ["N", 0.3301, 0.9995, 0.5798], ["N", 0.1684, 0.1675, 0.5792], ["N", 0.338, 0.5031, 0.5805], ["N", 0.4999, 0.839, 0.5781], ["N", 0.502, 0.3418, 0.5803], ["N", 0.6708, 0.672, 0.5783], ["N", 0.8395, 0.0064, 0.5791], ["N", 0.6678, 0.1684, 0.5795], ["N", 0.8332, 0.4965, 0.5796], ["N", 0.0039, 0.8361, 0.5782], ["N", 0.0056, 0.3363, 0.5777], ["Ga", 0.1674, 0.6678, 0.5374], ["Ga", 0.3328, 0.9995, 0.5384], ["Ga", 0.1668, 0.1664, 0.538], ["Ga", 0.3345, 0.5002, 0.5386], ["Ga", 0.4996, 0.8346, 0.5375], ["Ga", 0.5006, 0.3352, 0.5387], ["Ga", 0.6662, 0.6664, 0.5375], ["Ga", 0.835, 0.0015, 0.5379], ["Ga", 0.6665, 0.1667, 0.5384], ["Ga", 0.8326, 0.4983, 0.5378], ["Ga", 0.0015, 0.8346, 0.5376], ["Ga", 0.0007, 0.3333, 0.5372], ["N", 0.0, 0.5, 0.5244], ["N", 0.1667, 0.8333, 0.5244], ["N", 0.0, 0.0, 0.5244], ["N", 0.1667, 0.3333, 0.5244], ["N", 0.3333, 0.6667, 0.5244], ["N", 0.3333, 0.1667, 0.5244], ["N", 0.5, 0.5, 0.5244], ["N", 0.6667, 0.8333, 0.5244], ["N", 0.5, 0.0, 0.5244], ["N", 0.6667, 0.3333, 0.5244], ["N", 0.8333, 0.6667, 0.5244], ["N", 0.8333, 0.1667, 0.5244], ["Ga", 0.0, 0.5, 0.4831], ["Ga", 0.1667, 0.8333, 0.4831], ["Ga", 0.0, 0.0, 0.4831], ["Ga", 0.1667, 0.3333, 0.4831], ["Ga", 0.3333, 0.6667, 0.4831], ["Ga", 0.3333, 0.1667, 0.4831], ["Ga", 0.5, 0.5, 0.4831], ["Ga", 0.6667, 0.8333, 0.4831], ["Ga", 0.5, 0.0, 0.4831], ["Ga", 0.6667, 0.3333, 0.4831], ["Ga", 0.8333, 0.6667, 0.4831], ["Ga", 0.8333, 0.1667, 0.4831], ["N", 0.1667, 0.6667, 0.4696], ["N", 0.3333, 1.0, 0.4696], ["N", 0.1667, 0.1667, 0.4696], ["N", 0.3333, 0.5, 0.4696], ["N", 0.5, 0.8333, 0.4696], ["N", 0.5, 0.3333, 0.4696], ["N", 0.6667, 0.6667, 0.4696], ["N", 0.8333, 1.0, 0.4696], ["N", 0.6667, 0.1667, 0.4696], ["N", 0.8333, 0.5, 0.4696], ["N", 0.0, 0.8333, 0.4696], ["N", 1.0, 0.3333, 0.4696], ["Ga", 0.1667, 0.6667, 0.4282], ["Ga", 0.3333, 1.0, 0.4282], ["Ga", 0.1667, 0.1667, 0.4282], ["Ga", 0.3333, 0.5, 0.4282], ["Ga", 0.5, 0.8333, 0.4282], ["Ga", 0.5, 0.3333, 0.4282], ["Ga", 0.6667, 0.6667, 0.4282], ["Ga", 0.8333, 1.0, 0.4282], ["Ga", 0.6667, 0.1667, 0.4282], ["Ga", 0.8333, 0.5, 0.4282], ["Ga", 0.0, 0.8333, 0.4282], ["Ga", 1.0, 0.3333, 0.4282], ["N", 0.0, 0.5, 0.4147], ["N", 0.1667, 0.8333, 0.4147], ["N", 0.0, 0.0, 0.4147], ["N", 0.1667, 0.3333, 0.4147], ["N", 0.3333, 0.6667, 0.4147], ["N", 0.3333, 0.1667, 0.4147], ["N", 0.5, 0.5, 0.4147], ["N", 0.6667, 0.8333, 0.4147], ["N", 0.5, 0.0, 0.4147], ["N", 0.6667, 0.3333, 0.4147], ["N", 0.8333, 0.6667, 0.4147], ["N", 0.8333, 0.1667, 0.4147], ["Ga", 0.0, 0.5, 0.3733], ["Ga", 0.1667, 0.8333, 0.3733], ["Ga", 0.0, 0.0, 0.3733], ["Ga", 0.1667, 0.3333, 0.3733], ["Ga", 0.3333, 0.6667, 0.3733], ["Ga", 0.3333, 0.1667, 0.3733], ["Ga", 0.5, 0.5, 0.3733], ["Ga", 0.6667, 0.8333, 0.3733], ["Ga", 0.5, 0.0, 0.3733], ["Ga", 0.6667, 0.3333, 0.3733], ["Ga", 0.8333, 0.6667, 0.3733], ["Ga", 0.8333, 0.1667, 0.3733], ["N", 0.1667, 0.6667, 0.3598], ["N", 0.3333, 1.0, 0.3598], ["N", 0.1667, 0.1667, 0.3598], ["N", 0.3333, 0.5, 0.3598], ["N", 0.5, 0.8333, 0.3598], ["N", 0.5, 0.3333, 0.3598], ["N", 0.6667, 0.6667, 0.3598], ["N", 0.8333, 1.0, 0.3598], ["N", 0.6667, 0.1667, 0.3598], ["N", 0.8333, 0.5, 0.3598], ["N", 0.0, 0.8333, 0.3598], ["N", 1.0, 0.3333, 0.3598], ["H", 0.3333, 1.0, 0.3383], ["H", 0.1667, 0.1667, 0.3383], ["H", 0.3333, 0.5, 0.3383], ["H", 0.5, 0.8333, 0.3383], ["H", 0.6667, 0.6667, 0.3383], ["H", 0.6667, 0.1667, 0.3383], ["H", 0.8333, 0.5, 0.3383], ["H", 0.0, 0.8333, 0.3383], ["H", 1.0, 0.3333, 0.3383], ["Ga", 0.0058, 0.5069, 0.9985], ["Ga", 0.1668, 0.8353, 0.0005], ["Ga", 0.9947, 0.9999, 0.9975], ["Ga", 0.1661, 0.3316, 0.9954], ["Ga", 0.3312, 0.6696, 0.9991], ["Ga", 0.3369, 0.173, 0.996], ["Ga", 0.4997, 0.5044, 0.006], ["Ga", 0.6693, 0.8432, 0.9998], ["Ga", 0.5017, 0.9997, 0.006], ["Ga", 0.6712, 0.3365, 0.9995], ["Ga", 0.8388, 0.6706, 0.0032], ["Ga", 0.8383, 0.1706, 0.9994], ["N", 0.1685, 0.6705, 0.0152], ["N", 0.3378, 0.009, 0.0125], ["N", 0.1686, 0.1648, 0.0112], ["N", 0.3315, 0.5017, 0.0127], ["N", 0.4982, 0.8319, 0.0144], ["N", 0.5018, 0.3368, 0.0126], ["N", 0.6674, 0.6724, 0.0131], ["N", 0.8353, 0.0041, 0.015], ["N", 0.6688, 0.1686, 0.0136], ["N", 0.8348, 0.4987, 0.0139], ["N", 0.0046, 0.8415, 0.0144], ["N", 0.0055, 0.3383, 0.0122], ["Ga", 0.1664, 0.6667, 0.055], ["Ga", 0.3322, 0.0013, 0.0547], ["Ga", 0.1664, 0.166, 0.053], ["Ga", 0.3303, 0.4995, 0.0546], ["Ga", 0.4994, 0.8314, 0.0555], ["Ga", 0.4997, 0.3317, 0.0548], ["Ga", 0.668, 0.669, 0.0554], ["Ga", 0.8347, 0.0011, 0.0549], ["Ga", 0.6691, 0.168, 0.0552], ["Ga", 0.8346, 0.4993, 0.0548], ["Ga", 0.0018, 0.8363, 0.0549], ["Ga", 0.0016, 0.3345, 0.0535], ["N", 0.0, 0.5, 0.0684], ["N", 0.1667, 0.8333, 0.0684], ["N", 0.0, 0.0, 0.0684], ["N", 0.1667, 0.3333, 0.0684], ["N", 0.3333, 0.6667, 0.0684], ["N", 0.3333, 0.1667, 0.0684], ["N", 0.5, 0.5, 0.0684], ["N", 0.6667, 0.8333, 0.0684], ["N", 0.5, 0.0, 0.0684], ["N", 0.6667, 0.3333, 0.0684], ["N", 0.8333, 0.6667, 0.0684], ["N", 0.8333, 0.1667, 0.0684], ["Ga", 0.0, 0.5, 0.1098], ["Ga", 0.1667, 0.8333, 0.1098], ["Ga", 0.0, 0.0, 0.1098], ["Ga", 0.1667, 0.3333, 0.1098], ["Ga", 0.3333, 0.6667, 0.1098], ["Ga", 0.3333, 0.1667, 0.1098], ["Ga", 0.5, 0.5, 0.1098], ["Ga", 0.6667, 0.8333, 0.1098], ["Ga", 0.5, 0.0, 0.1098], ["Ga", 0.6667, 0.3333, 0.1098], ["Ga", 0.8333, 0.6667, 0.1098], ["Ga", 0.8333, 0.1667, 0.1098], ["N", 0.1667, 0.6667, 0.1233], ["N", 0.3333, 1.0, 0.1233], ["N", 0.1667, 0.1667, 0.1233], ["N", 0.3333, 0.5, 0.1233], ["N", 0.5, 0.8333, 0.1233], ["N", 0.5, 0.3333, 0.1233], ["N", 0.6667, 0.6667, 0.1233], ["N", 0.8333, 1.0, 0.1233], ["N", 0.6667, 0.1667, 0.1233], ["N", 0.8333, 0.5, 0.1233], ["N", 0.0, 0.8333, 0.1233], ["N", 1.0, 0.3333, 0.1233], ["Ga", 0.1667, 0.6667, 0.1646], ["Ga", 0.3333, 1.0, 0.1646], ["Ga", 0.1667, 0.1667, 0.1646], ["Ga", 0.3333, 0.5, 0.1646], ["Ga", 0.5, 0.8333, 0.1646], ["Ga", 0.5, 0.3333, 0.1646], ["Ga", 0.6667, 0.6667, 0.1646], ["Ga", 0.8333, 1.0, 0.1646], ["Ga", 0.6667, 0.1667, 0.1646], ["Ga", 0.8333, 0.5, 0.1646], ["Ga", 0.0, 0.8333, 0.1646], ["Ga", 1.0, 0.3333, 0.1646], ["N", 0.0, 0.5, 0.1782], ["N", 0.1667, 0.8333, 0.1782], ["N", 0.0, 0.0, 0.1782], ["N", 0.1667, 0.3333, 0.1782], ["N", 0.3333, 0.6667, 0.1782], ["N", 0.3333, 0.1667, 0.1782], ["N", 0.5, 0.5, 0.1782], ["N", 0.6667, 0.8333, 0.1782], ["N", 0.5, 0.0, 0.1782], ["N", 0.6667, 0.3333, 0.1782], ["N", 0.8333, 0.6667, 0.1782], ["N", 0.8333, 0.1667, 0.1782], ["Ga", 0.0, 0.5, 0.2195], ["Ga", 0.1667, 0.8333, 0.2195], ["Ga", 0.0, 0.0, 0.2195], ["Ga", 0.1667, 0.3333, 0.2195], ["Ga", 0.3333, 0.6667, 0.2195], ["Ga", 0.3333, 0.1667, 0.2195], ["Ga", 0.5, 0.5, 0.2195], ["Ga", 0.6667, 0.8333, 0.2195], ["Ga", 0.5, 0.0, 0.2195], ["Ga", 0.6667, 0.3333, 0.2195], ["Ga", 0.8333, 0.6667, 0.2195], ["Ga", 0.8333, 0.1667, 0.2195], ["N", 0.1667, 0.6667, 0.233], ["N", 0.3333, 1.0, 0.233], ["N", 0.1667, 0.1667, 0.233], ["N", 0.3333, 0.5, 0.233], ["N", 0.5, 0.8333, 0.233], ["N", 0.5, 0.3333, 0.233], ["N", 0.6667, 0.6667, 0.233], ["N", 0.8333, 1.0, 0.233], ["N", 0.6667, 0.1667, 0.233], ["N", 0.8333, 0.5, 0.233], ["N", 0.0, 0.8333, 0.233], ["N", 1.0, 0.3333, 0.233], ["H", 0.3333, 1.0, 0.2546], ["H", 0.1667, 0.1667, 0.2546], ["H", 0.3333, 0.5, 0.2546], ["H", 0.5, 0.8333, 0.2546], ["H", 0.6667, 0.6667, 0.2546], ["H", 0.6667, 0.1667, 0.2546], ["H", 0.8333, 0.5, 0.2546], ["H", 0.0, 0.8333, 0.2546], ["H", 1.0, 0.3333, 0.2546], ["N", 0.026, 0.9877, 0.6328], ["Ta", 0.6081, 0.7434, 0.6564], ["O", 0.529, 0.3515, 0.9155], ["O", 0.554, 0.1427, 0.9169], ["O", 0.4718, 0.1586, 0.6784], ["O", 0.044, 0.3512, 0.7825], ["O", 0.1945, 0.9056, 0.8832], ["O", 0.791, 0.7932, 0.6671], ["O", 0.2413, 0.1589, 0.9042], ["O", 0.0502, 0.5897, 0.7795], ["O", 0.6252, 0.3144, 0.6324], ["O", 0.9315, 0.0509, 0.8228], ["O", 0.184, 0.2059, 0.8024], ["Si", 0.8489, 0.7001, 0.9349], ["O", 0.763, 0.4214, 0.7886], ["Ta", 0.307, 0.3342, 0.9276], ["O", 0.7589, 0.2048, 0.7731], ["O", 0.6493, 0.8657, 0.627], ["Ta", 0.4136, 0.4574, 0.7097], ["O", 0.8218, 0.4754, 0.7365], ["O", 0.8679, 0.6798, 0.9666], ["Ta", 0.6583, 0.6835, 0.8473], ["O", 0.9472, 0.9567, 0.7738], ["O", 0.7957, 0.0102, 0.9152], ["Ta", 0.9161, 0.4111, 0.767], ["Ta", 0.5882, 0.1661, 0.8767], ["Si", 0.7138, 0.9813, 0.7069], ["O", 0.9903, 0.8035, 0.918], ["O", 0.8666, 0.6765, 0.6274], ["O", 0.9895, 0.6423, 0.8774], ["O", 0.0216, 0.3653, 0.6749], ["Si", 0.0901, 0.7649, 0.8999], ["Si", 0.9176, 0.4785, 0.8711], ["O", 0.6334, 0.0239, 0.8755], ["Si", 0.0931, 0.1486, 0.8325], ["O", 0.0422, 0.5471, 0.9613], ["O", 0.2533, 0.703, 0.7431], ["Ta", 0.2333, 0.7595, 0.7806], ["O", 0.0922, 0.2689, 0.8509], ["Si", 0.1828, 0.6587, 0.6437], ["N", 0.2051, 0.3181, 0.958], ["Ta", 0.7214, 0.3957, 0.826], ["O", 0.6433, 0.5097, 0.8319], ["Si", 0.6831, 0.9223, 0.8913], ["O", 0.4954, 0.6698, 0.8338], ["O", 0.6159, 0.5334, 0.7068], ["O", 0.6591, 0.3097, 0.9614], ["Si", 0.8482, 0.9229, 0.8013], ["O", 0.1942, 0.8318, 0.9631], ["Ta", 0.0933, 0.9369, 0.7553], ["N", 0.1564, 0.8735, 0.7847], ["Ta", 0.203, 0.335, 0.7744], ["O", 0.2378, 0.5326, 0.8523], ["O", 0.7221, 0.6558, 0.7553], ["Ta", 0.3198, 0.0124, 0.6995], ["O", 0.913, 0.6595, 0.6853], ["O", 0.0582, 0.5008, 0.6295], ["O", 0.2254, 0.3945, 0.8987], ["O", 0.6653, 0.8937, 0.9636], ["Si", 0.5764, 0.6561, 0.914], ["O", 0.3287, 0.6904, 0.6301], ["O", 0.3131, 0.502, 0.7976], ["O", 0.141, 0.305, 0.6315], ["Ta", 0.1657, 0.1238, 0.6574], ["Si", 0.5329, 0.2429, 0.9399], ["O", 0.3454, 0.1794, 0.6326], ["Si", 0.6677, 0.47, 0.8982], ["O", 0.8685, 0.2263, 0.6294], ["O", 0.9102, 0.4672, 0.8364], ["N", 0.1605, 0.9625, 0.6757], ["O", 0.793, 0.5473, 0.9201], ["O", 0.3638, 0.3928, 0.748], ["Si", 0.0165, 0.3373, 0.6422], ["O", 0.6234, 0.2038, 0.834], ["O", 0.4575, 0.5325, 0.9324], ["Ta", 0.3176, 0.6776, 0.7076], ["O", 0.188, 0.6449, 0.6774], ["Si", 0.2442, 0.0683, 0.8784], ["O", 0.7268, 0.7378, 0.9296], ["O", 0.7403, 0.8621, 0.866], ["O", 0.845, 0.163, 0.9612], ["O", 0.48, 0.035, 0.6309], ["Ta", 0.8095, 0.6136, 0.7202], ["Si", 0.1403, 0.3992, 0.8722], ["O", 0.9777, 0.7811, 0.7337], ["O", 0.3201, 0.6809, 0.961], ["O", 0.8354, 0.1388, 0.707], ["O", 0.9792, 0.3867, 0.732], ["O", 0.9406, 0.9837, 0.9602], ["Si", 0.3304, 0.5996, 0.8247], ["O", 0.4472, 0.6335, 0.6844], ["Si", 0.183, 0.6878, 0.951], ["O", 0.6247, 0.9061, 0.68], ["O", 0.0607, 0.1525, 0.6843], ["O", 0.3368, 0.312, 0.6856], ["O", 0.2328, 0.471, 0.712], ["O", 0.4775, 0.678, 0.7363], ["Ta", 0.6555, 0.7736, 0.7511], ["O", 0.0981, 0.2222, 0.7421], ["O", 0.2982, 0.7201, 0.8146], ["O", 0.6108, 0.9716, 0.734], ["Ta", 0.6222, 0.0204, 0.772], ["O", 0.7695, 0.8791, 0.721], ["N", 0.6169, 0.5814, 0.8843], ["Ta", 0.9624, 0.7997, 0.6557], ["O", 0.3853, 0.2017, 0.956], ["O", 0.5438, 0.5847, 0.6325], ["Si", 0.4923, 0.1749, 0.6441], ["O", 0.7981, 0.7771, 0.8178], ["O", 0.4095, 0.1295, 0.8683], ["Si", 0.815, 0.0117, 0.95], ["O", 0.1342, 0.7702, 0.633], ["N", 0.6934, 0.9008, 0.7852], ["O", 0.5468, 0.7783, 0.9027], ["N", 0.7309, 0.3832, 0.8769], ["O", 0.1744, 0.7032, 0.9166], ["O", 0.3683, 0.872, 0.7014], ["N", 0.2614, 0.0495, 0.7338], ["Ta", 0.0301, 0.2774, 0.7093], ["O", 0.0007, 0.4035, 0.8822], ["O", 0.4346, 0.9382, 0.7796], ["O", 0.1603, 0.0737, 0.8503]]}, "structure_after_r2scan": {"lattice_angstrom": [[9.567, 5.524, 0.0], [-9.567, 5.524, 0.0], [0.0, 0.0, 47.327]], "sites_fractional": [["Ga", 0.0021, 0.498, 0.59], ["Ga", 0.1629, 0.8274, 0.5934], ["Ga", 0.9993, 0.9962, 0.594], ["Ga", 0.1674, 0.3307, 0.5923], ["Ga", 0.3362, 0.6691, 0.5918], ["Ga", 0.3334, 0.1672, 0.5923], ["Ga", 0.506, 0.5087, 0.5957], ["Ga", 0.6668, 0.8372, 0.5904], ["Ga", 0.4983, 0.9998, 0.5942], ["Ga", 0.6629, 0.3293, 0.595], ["Ga", 0.8343, 0.665, 0.59], ["Ga", 0.8339, 0.169, 0.5925], ["N", 0.167, 0.6662, 0.5783], ["N", 0.3284, 0.9969, 0.58], ["N", 0.1664, 0.1645, 0.5796], ["N", 0.3354, 0.4999, 0.5806], ["N", 0.4981, 0.8362, 0.5784], ["N", 0.5, 0.3384, 0.5805], ["N", 0.6691, 0.6696, 0.5787], ["N", 0.8374, 0.0035, 0.5795], ["N", 0.6652, 0.1654, 0.5797], ["N", 0.8311, 0.4931, 0.5798], ["N", 0.0021, 0.8327, 0.5785], ["N", 0.0036, 0.3334, 0.5778], ["Ga", 0.1671, 0.6674, 0.5375], ["Ga", 0.3325, 0.9991, 0.5385], ["Ga", 0.1665, 0.1661, 0.5382], ["Ga", 0.334, 0.4997, 0.5386], ["Ga", 0.4994, 0.8345, 0.5377], ["Ga", 0.5004, 0.3348, 0.5388], ["Ga", 0.6662, 0.6665, 0.5377], ["Ga", 0.8347, 0.0011, 0.5381], ["Ga", 0.6662, 0.1664, 0.5385], ["Ga", 0.8322, 0.4978, 0.538], ["Ga", 0.0013, 0.8341, 0.5378], ["Ga", 0.0006, 0.3329, 0.5373], ["N", 0.0, 0.5, 0.5244], ["N", 0.1667, 0.8333, 0.5244], ["N", 0.0, 0.0, 0.5244], ["N", 0.1667, 0.3333, 0.5244], ["N", 0.3333, 0.6667, 0.5244], ["N", 0.3333, 0.1667, 0.5244], ["N", 0.5, 0.5, 0.5244], ["N", 0.6667, 0.8333, 0.5244], ["N", 0.5, 0.0, 0.5244], ["N", 0.6667, 0.3333, 0.5244], ["N", 0.8333, 0.6667, 0.5244], ["N", 0.8333, 0.1667, 0.5244], ["Ga", 0.0, 0.5, 0.4831], ["Ga", 0.1667, 0.8333, 0.4831], ["Ga", 0.0, 0.0, 0.4831], ["Ga", 0.1667, 0.3333, 0.4831], ["Ga", 0.3333, 0.6667, 0.4831], ["Ga", 0.3333, 0.1667, 0.4831], ["Ga", 0.5, 0.5, 0.4831], ["Ga", 0.6667, 0.8333, 0.4831], ["Ga", 0.5, 0.0, 0.4831], ["Ga", 0.6667, 0.3333, 0.4831], ["Ga", 0.8333, 0.6667, 0.4831], ["Ga", 0.8333, 0.1667, 0.4831], ["N", 0.1667, 0.6667, 0.4696], ["N", 0.3333, 1.0, 0.4696], ["N", 0.1667, 0.1667, 0.4696], ["N", 0.3333, 0.5, 0.4696], ["N", 0.5, 0.8333, 0.4696], ["N", 0.5, 0.3333, 0.4696], ["N", 0.6667, 0.6667, 0.4696], ["N", 0.8333, 1.0, 0.4696], ["N", 0.6667, 0.1667, 0.4696], ["N", 0.8333, 0.5, 0.4696], ["N", 0.0, 0.8333, 0.4696], ["N", 1.0, 0.3333, 0.4696], ["Ga", 0.1667, 0.6667, 0.4282], ["Ga", 0.3333, 1.0, 0.4282], ["Ga", 0.1667, 0.1667, 0.4282], ["Ga", 0.3333, 0.5, 0.4282], ["Ga", 0.5, 0.8333, 0.4282], ["Ga", 0.5, 0.3333, 0.4282], ["Ga", 0.6667, 0.6667, 0.4282], ["Ga", 0.8333, 1.0, 0.4282], ["Ga", 0.6667, 0.1667, 0.4282], ["Ga", 0.8333, 0.5, 0.4282], ["Ga", 0.0, 0.8333, 0.4282], ["Ga", 1.0, 0.3333, 0.4282], ["N", 0.0, 0.5, 0.4147], ["N", 0.1667, 0.8333, 0.4147], ["N", 0.0, 0.0, 0.4147], ["N", 0.1667, 0.3333, 0.4147], ["N", 0.3333, 0.6667, 0.4147], ["N", 0.3333, 0.1667, 0.4147], ["N", 0.5, 0.5, 0.4147], ["N", 0.6667, 0.8333, 0.4147], ["N", 0.5, 0.0, 0.4147], ["N", 0.6667, 0.3333, 0.4147], ["N", 0.8333, 0.6667, 0.4147], ["N", 0.8333, 0.1667, 0.4147], ["Ga", 0.0, 0.5, 0.3733], ["Ga", 0.1667, 0.8333, 0.3733], ["Ga", 0.0, 0.0, 0.3733], ["Ga", 0.1667, 0.3333, 0.3733], ["Ga", 0.3333, 0.6667, 0.3733], ["Ga", 0.3333, 0.1667, 0.3733], ["Ga", 0.5, 0.5, 0.3733], ["Ga", 0.6667, 0.8333, 0.3733], ["Ga", 0.5, 0.0, 0.3733], ["Ga", 0.6667, 0.3333, 0.3733], ["Ga", 0.8333, 0.6667, 0.3733], ["Ga", 0.8333, 0.1667, 0.3733], ["N", 0.1667, 0.6667, 0.3598], ["N", 0.3333, 1.0, 0.3598], ["N", 0.1667, 0.1667, 0.3598], ["N", 0.3333, 0.5, 0.3598], ["N", 0.5, 0.8333, 0.3598], ["N", 0.5, 0.3333, 0.3598], ["N", 0.6667, 0.6667, 0.3598], ["N", 0.8333, 1.0, 0.3598], ["N", 0.6667, 0.1667, 0.3598], ["N", 0.8333, 0.5, 0.3598], ["N", 0.0, 0.8333, 0.3598], ["N", 1.0, 0.3333, 0.3598], ["H", 0.3333, 1.0, 0.3383], ["H", 0.1667, 0.1667, 0.3383], ["H", 0.3333, 0.5, 0.3383], ["H", 0.5, 0.8333, 0.3383], ["H", 0.6667, 0.6667, 0.3383], ["H", 0.6667, 0.1667, 0.3383], ["H", 0.8333, 0.5, 0.3383], ["H", 0.0, 0.8333, 0.3383], ["H", 1.0, 0.3333, 0.3383], ["Ga", 0.0036, 0.5043, 0.9989], ["Ga", 0.165, 0.8326, 0.0002], ["Ga", 0.9924, 0.9971, 0.9978], ["Ga", 0.1637, 0.3288, 0.996], ["Ga", 0.3291, 0.6675, 0.9991], ["Ga", 0.3339, 0.17, 0.9967], ["Ga", 0.4979, 0.5024, 0.0052], ["Ga", 0.6671, 0.8412, 0.0002], ["Ga", 0.5011, 0.9983, 0.0056], ["Ga", 0.6686, 0.3337, 0.9999], ["Ga", 0.8376, 0.6685, 0.003], ["Ga", 0.8369, 0.1687, 0.9993], ["N", 0.1669, 0.6686, 0.0152], ["N", 0.3362, 0.0061, 0.0124], ["N", 0.1661, 0.1624, 0.0117], ["N", 0.33, 0.4997, 0.0127], ["N", 0.4961, 0.83, 0.0145], ["N", 0.4997, 0.335, 0.0127], ["N", 0.6665, 0.6704, 0.0129], ["N", 0.8336, 0.0025, 0.0152], ["N", 0.6681, 0.1668, 0.0137], ["N", 0.8328, 0.4963, 0.014], ["N", 0.0032, 0.8393, 0.0143], ["N", 0.0035, 0.3359, 0.0124], ["Ga", 0.1662, 0.6666, 0.055], ["Ga", 0.332, 0.0008, 0.0546], ["Ga", 0.1658, 0.1655, 0.0532], ["Ga", 0.3302, 0.4994, 0.0545], ["Ga", 0.4991, 0.8314, 0.0555], ["Ga", 0.4995, 0.3318, 0.0548], ["Ga", 0.6677, 0.6686, 0.0552], ["Ga", 0.8345, 0.0011, 0.055], ["Ga", 0.6689, 0.1675, 0.0552], ["Ga", 0.8344, 0.499, 0.0548], ["Ga", 0.0017, 0.8361, 0.0548], ["Ga", 0.0011, 0.3341, 0.0537], ["N", 0.0, 0.5, 0.0684], ["N", 0.1667, 0.8333, 0.0684], ["N", 0.0, 0.0, 0.0684], ["N", 0.1667, 0.3333, 0.0684], ["N", 0.3333, 0.6667, 0.0684], ["N", 0.3333, 0.1667, 0.0684], ["N", 0.5, 0.5, 0.0684], ["N", 0.6667, 0.8333, 0.0684], ["N", 0.5, 0.0, 0.0684], ["N", 0.6667, 0.3333, 0.0684], ["N", 0.8333, 0.6667, 0.0684], ["N", 0.8333, 0.1667, 0.0684], ["Ga", 0.0, 0.5, 0.1098], ["Ga", 0.1667, 0.8333, 0.1098], ["Ga", 0.0, 0.0, 0.1098], ["Ga", 0.1667, 0.3333, 0.1098], ["Ga", 0.3333, 0.6667, 0.1098], ["Ga", 0.3333, 0.1667, 0.1098], ["Ga", 0.5, 0.5, 0.1098], ["Ga", 0.6667, 0.8333, 0.1098], ["Ga", 0.5, 0.0, 0.1098], ["Ga", 0.6667, 0.3333, 0.1098], ["Ga", 0.8333, 0.6667, 0.1098], ["Ga", 0.8333, 0.1667, 0.1098], ["N", 0.1667, 0.6667, 0.1233], ["N", 0.3333, 1.0, 0.1233], ["N", 0.1667, 0.1667, 0.1233], ["N", 0.3333, 0.5, 0.1233], ["N", 0.5, 0.8333, 0.1233], ["N", 0.5, 0.3333, 0.1233], ["N", 0.6667, 0.6667, 0.1233], ["N", 0.8333, 1.0, 0.1233], ["N", 0.6667, 0.1667, 0.1233], ["N", 0.8333, 0.5, 0.1233], ["N", 0.0, 0.8333, 0.1233], ["N", 1.0, 0.3333, 0.1233], ["Ga", 0.1667, 0.6667, 0.1646], ["Ga", 0.3333, 1.0, 0.1646], ["Ga", 0.1667, 0.1667, 0.1646], ["Ga", 0.3333, 0.5, 0.1646], ["Ga", 0.5, 0.8333, 0.1646], ["Ga", 0.5, 0.3333, 0.1646], ["Ga", 0.6667, 0.6667, 0.1646], ["Ga", 0.8333, 1.0, 0.1646], ["Ga", 0.6667, 0.1667, 0.1646], ["Ga", 0.8333, 0.5, 0.1646], ["Ga", 0.0, 0.8333, 0.1646], ["Ga", 1.0, 0.3333, 0.1646], ["N", 0.0, 0.5, 0.1782], ["N", 0.1667, 0.8333, 0.1782], ["N", 0.0, 0.0, 0.1782], ["N", 0.1667, 0.3333, 0.1782], ["N", 0.3333, 0.6667, 0.1782], ["N", 0.3333, 0.1667, 0.1782], ["N", 0.5, 0.5, 0.1782], ["N", 0.6667, 0.8333, 0.1782], ["N", 0.5, 0.0, 0.1782], ["N", 0.6667, 0.3333, 0.1782], ["N", 0.8333, 0.6667, 0.1782], ["N", 0.8333, 0.1667, 0.1782], ["Ga", 0.0, 0.5, 0.2195], ["Ga", 0.1667, 0.8333, 0.2195], ["Ga", 0.0, 0.0, 0.2195], ["Ga", 0.1667, 0.3333, 0.2195], ["Ga", 0.3333, 0.6667, 0.2195], ["Ga", 0.3333, 0.1667, 0.2195], ["Ga", 0.5, 0.5, 0.2195], ["Ga", 0.6667, 0.8333, 0.2195], ["Ga", 0.5, 0.0, 0.2195], ["Ga", 0.6667, 0.3333, 0.2195], ["Ga", 0.8333, 0.6667, 0.2195], ["Ga", 0.8333, 0.1667, 0.2195], ["N", 0.1667, 0.6667, 0.233], ["N", 0.3333, 1.0, 0.233], ["N", 0.1667, 0.1667, 0.233], ["N", 0.3333, 0.5, 0.233], ["N", 0.5, 0.8333, 0.233], ["N", 0.5, 0.3333, 0.233], ["N", 0.6667, 0.6667, 0.233], ["N", 0.8333, 1.0, 0.233], ["N", 0.6667, 0.1667, 0.233], ["N", 0.8333, 0.5, 0.233], ["N", 0.0, 0.8333, 0.233], ["N", 1.0, 0.3333, 0.233], ["H", 0.3333, 1.0, 0.2546], ["H", 0.1667, 0.1667, 0.2546], ["H", 0.3333, 0.5, 0.2546], ["H", 0.5, 0.8333, 0.2546], ["H", 0.6667, 0.6667, 0.2546], ["H", 0.6667, 0.1667, 0.2546], ["H", 0.8333, 0.5, 0.2546], ["H", 0.0, 0.8333, 0.2546], ["H", 1.0, 0.3333, 0.2546], ["N", 0.0188, 0.9785, 0.6334], ["Ta", 0.5995, 0.7323, 0.6567], ["O", 0.519, 0.3363, 0.9156], ["O", 0.543, 0.127, 0.9183], ["O", 0.4667, 0.1499, 0.679], ["O", 0.0351, 0.3377, 0.783], ["O", 0.1814, 0.8888, 0.8824], ["O", 0.7819, 0.7808, 0.6674], ["O", 0.2276, 0.1378, 0.9058], ["O", 0.039, 0.5756, 0.78], ["O", 0.6199, 0.3064, 0.6328], ["O", 0.9191, 0.0329, 0.824], ["O", 0.1709, 0.1885, 0.8026], ["Si", 0.8416, 0.6846, 0.9356], ["O", 0.7496, 0.4032, 0.789], ["Ta", 0.2957, 0.3174, 0.9284], ["O", 0.7541, 0.1884, 0.7749], ["O", 0.6455, 0.8581, 0.6278], ["Ta", 0.406, 0.4453, 0.7104], ["O", 0.8122, 0.4629, 0.737], ["O", 0.8765, 0.673, 0.9669], ["Ta", 0.6474, 0.6675, 0.8482], ["O", 0.9354, 0.9381, 0.775], ["O", 0.7889, 0.997, 0.9155], ["Ta", 0.9056, 0.3973, 0.7679], ["Ta", 0.5751, 0.1488, 0.8778], ["Si", 0.7082, 0.9659, 0.708], ["O", 0.9767, 0.7866, 0.9169], ["O", 0.861, 0.6665, 0.6278], ["O", 0.9777, 0.6235, 0.8772], ["O", 0.0111, 0.355, 0.6755], ["Si", 0.0784, 0.7483, 0.8993], ["Si", 0.9059, 0.459, 0.8713], ["O", 0.6168, 0.0042, 0.8772], ["Si", 0.0812, 0.1343, 0.8328], ["O", 0.0415, 0.5379, 0.9616], ["O", 0.2423, 0.6848, 0.7437], ["Ta", 0.2241, 0.7462, 0.781], ["O", 0.0806, 0.2571, 0.8503], ["Si", 0.1796, 0.6527, 0.6439], ["N", 0.1964, 0.3073, 0.9586], ["Ta", 0.7081, 0.377, 0.8264], ["O", 0.632, 0.4919, 0.8338], ["Si", 0.6709, 0.9057, 0.8926], ["O", 0.4834, 0.6541, 0.8354], ["O", 0.6091, 0.5235, 0.7078], ["O", 0.6493, 0.3005, 0.962], ["Si", 0.8368, 0.9047, 0.8024], ["O", 0.1897, 0.8242, 0.9629], ["Ta", 0.0862, 0.9269, 0.7561], ["N", 0.1494, 0.863, 0.7854], ["Ta", 0.1933, 0.3211, 0.7751], ["O", 0.2269, 0.5207, 0.8536], ["O", 0.7156, 0.6426, 0.7564], ["Ta", 0.3138, 0.0026, 0.7], ["O", 0.9083, 0.6529, 0.686], ["O", 0.0544, 0.4957, 0.63], ["O", 0.2157, 0.3751, 0.8985], ["O", 0.6604, 0.8903, 0.9641], ["Si", 0.5683, 0.64, 0.9158], ["O", 0.3257, 0.6841, 0.6304], ["O", 0.3017, 0.4843, 0.7993], ["O", 0.1358, 0.3005, 0.6319], ["Ta", 0.1601, 0.1131, 0.658], ["Si", 0.5236, 0.2307, 0.9404], ["O", 0.3401, 0.1713, 0.6331], ["Si", 0.6594, 0.4553, 0.8988], ["O", 0.8633, 0.2221, 0.6295], ["O", 0.8969, 0.4456, 0.8367], ["N", 0.1521, 0.9521, 0.6764], ["O", 0.782, 0.5296, 0.9215], ["O", 0.3556, 0.3807, 0.7486], ["Si", 0.0109, 0.3317, 0.6426], ["O", 0.6106, 0.1858, 0.8353], ["O", 0.4486, 0.5146, 0.934], ["Ta", 0.311, 0.6665, 0.7083], ["O", 0.1837, 0.6361, 0.6776], ["Si", 0.2318, 0.0526, 0.8791], ["O", 0.7155, 0.7187, 0.9329], ["O", 0.7261, 0.845, 0.8672], ["O", 0.8436, 0.1577, 0.9612], ["O", 0.4757, 0.0272, 0.6315], ["Ta", 0.8032, 0.6033, 0.721], ["Si", 0.1298, 0.3838, 0.8726], ["O", 0.9727, 0.7674, 0.7353], ["O", 0.318, 0.6769, 0.961], ["O", 0.8288, 0.1236, 0.7073], ["O", 0.9675, 0.3716, 0.7328], ["O", 0.934, 0.9744, 0.9608], ["Si", 0.3189, 0.5851, 0.8257], ["O", 0.4369, 0.6173, 0.6848], ["Si", 0.1789, 0.6801, 0.9509], ["O", 0.6127, 0.8884, 0.6818], ["O", 0.0573, 0.1456, 0.6846], ["O", 0.3307, 0.2985, 0.6866], ["O", 0.2237, 0.4573, 0.7127], ["O", 0.4696, 0.6656, 0.7365], ["Ta", 0.6474, 0.7589, 0.7519], ["O", 0.088, 0.2073, 0.7426], ["O", 0.2862, 0.7048, 0.8151], ["O", 0.6071, 0.9552, 0.7356], ["Ta", 0.6146, 0.0053, 0.7735], ["O", 0.7653, 0.8646, 0.7219], ["N", 0.6105, 0.5694, 0.8858], ["Ta", 0.9552, 0.7895, 0.6562], ["O", 0.3773, 0.1932, 0.9567], ["O", 0.5378, 0.5745, 0.6328], ["Si", 0.4872, 0.1671, 0.6448], ["O", 0.789, 0.7598, 0.8192], ["O", 0.3982, 0.1175, 0.8698], ["Si", 0.8106, 0.0051, 0.9502], ["O", 0.1315, 0.7646, 0.6333], ["N", 0.6817, 0.8818, 0.7866], ["O", 0.5384, 0.763, 0.9053], ["N", 0.7208, 0.3661, 0.8779], ["O", 0.1652, 0.6913, 0.9166], ["O", 0.3591, 0.8603, 0.7031], ["N", 0.2567, 0.0371, 0.7345], ["Ta", 0.0229, 0.2672, 0.7098], ["O", 0.9899, 0.3862, 0.8831], ["O", 0.4246, 0.9185, 0.7793], ["O", 0.1507, 0.0636, 0.8512]]}, "definitions": "The barrier for holes is the channel's valence edge less the insulator's, and that for electrons is the insulator's conduction edge less the channel's. By our own rule, the glass's valence edge passes over one filled level for every 20 anions, which in oxides usually puts it 0.2 to 0.7 eV under the highest, and with nitrogen can put it further. Its conduction edge passes over up to as many empty levels that are spread over fewer than ten atoms.", "run_times": ["r²SCAN and HSE06 on the channel's crystal (4 atoms): 11 s on 16 vCPUs (Intel Xeon).", "melt, quench and vibrations of the glass with PET-MAD, 6 runs (107 atoms): 2,102 to 2,209 s each on 4 vCPUs (AMD EPYC).", "r²SCAN relaxation of the glass in the DFT code, 6 runs (107 atoms): 176 to 230 s each on 16 vCPUs (AMD EPYC, Intel Xeon).", "levels of the glass in the DFT code, once with HSE06 and twice with dielectric-dependent PBE0, 6 runs (107 atoms): 232 to 495 s each on 16 vCPUs (AMD EPYC, Intel Xeon).", "melt and quench of the insulator on the channel with PET-MAD, 10 runs (290 atoms): 1,155 to 1,581 s each on 16 vCPUs (AMD EPYC).", "r²SCAN relaxation of the stack in the DFT code, 10 runs (380 atoms): 465 to 951 s each on 16 vCPUs (AMD EPYC, Intel Xeon)."]}